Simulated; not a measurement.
{"formula": "Zr2RhZn2In6", "space_group": "P4/mmm", "property": "Bader charges", "method": {"name": "r²SCAN, with Bader's analysis of the density", "program": "our DFT code", "known_error": "In our tests on over 100 crystals, our DFT code's and VASP's mean charges of an element differed by 0.01 e in the median, and by about 0.3 e at most, in perchlorates, where our DFT code's match a calculation with all the electrons."}, "notes": ["Sites are numbered by element in the order of the structure's list, and are given only where an element's atoms differ by 0.05 e or more.", "A Bader charge is not an oxidation state: in a salt it's usually smaller, and in an alloy it also counts how the atoms share the space.", "Our own script averages the atoms' charges, and gives any maximum of the density on a bond between two like atoms of a non-metal or metalloid to those atoms.", "Electrons between the atoms, as in an electride, count as an atom's unless the density has a maximum there."], "structure": {"cell": {"a": 4.407, "c": 11.49}, "sites": [["Zr", "2g", 0, 0, 0.3247], ["Rh", "1a", 0, 0, 0], ["Zn", "2e", 0, 0.5, 0.5], ["In", "2h", 0.5, 0.5, 0.336], ["In", "4i", 0, 0.5, 0.1349]], "relaxed_in": "r²SCAN", "starting_structure": "a calculated one, made by putting other elements into a structure from the Materials Project or the Crystallography Open Database and relaxing it with the learned potential PET-OMat"}, "values": {"mean_charges_e": {"Zr": 1.21, "Rh": -0.95, "Zn": -0.43, "In": -0.1}, "charges_of_unlike_sites_e": {"In1": -0.37, "In2": 0.03}, "mean_basin_volumes_Å3": {"Zr": 16.9, "Rh": 20.2, "Zn": 18.1, "In": 22.1}}, "ground_state": {"method": "r²SCAN", "program": "our DFT code", "energy_above_hull_meV_per_atom": 13, "magnetic_order": "none"}, "run_times": {"this_property": ["Our DFT code, r²SCAN single point with Bader charges (11 atoms, 384 k-points): 26 s on 4 vCPUs (AMD EPYC)."]}}